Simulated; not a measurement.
{"formula": "KCo(SO4)2", "space_group": "C2/m", "property": "magnetic ground state among collinear orders", "method": {"name": "r²SCAN+U (U = 2.3 eV on Co)", "program": "dft", "known_error": "On oxides and halides with a U in our tests, it told rightly whether a magnet has a net moment or is an antiferromagnet in 158 of 184, missed measured ordered moments by 0.3 μB on average, and gave an order to 10 of 11 that really have none. Its competing phases and elements may have used any of our builds. Put on one zero, their energies agreed within 0.13 meV per atom in nine of ten, but about one magnetic run in fifty ended in another state."}, "notes": ["The moments are spins alone, and a site's is that within a sphere whose radius is about 0.4 of its atom's shortest bond.", "A label such as O1 counts that element's sites, in the structure's order.", "In our tests on oxides, the gap in r²SCAN with a U missed measured ones by 0.5 eV on average, and was about as often too wide as too narrow."], "caution": "Some of these results are doubtful; see the notes after them.", "structure": {"cell": {"a": 8.068, "b": 5.18, "c": 7.793, "beta": 95.68}, "sites": [["K", "2a", 0, 0, 0], ["Co", "2c", 0, 0, 0.5], ["S", "4i", 0.3739, 0, 0.6974], ["O", "4i", 0.2437, 0, 0.5501], ["O", "4i", 0.3119, 0, 0.8654], ["O", "8j", 0.0187, 0.2672, 0.3186]], "relaxed_in": "r²SCAN+U (U = 2.3 eV on Co)", "starting_structure": "a calculated one, made by putting other elements into a structure from the Materials Project or the Crystallography Open Database and relaxing it with the learned potential PET-OMat"}, "values": {"magnetic_order": "antiferromagnetic", "kind_of_order_is_decided_in_this_method": false, "net_moment_μB_per_formula_unit": 0.0, "site_moments_μB": {"Co": [3.05, -3.05], "O1": [0.07, -0.07], "O3": [0.08, -0.08]}, "list_of_orders": [{"order": "the ground state's order (spins opposed in half of the Co–Co pairs at 4.80 Å and all at 7.79 Å)", "energy_meV_per_magnetic_atom": -16.0}, {"order": "spins opposed in half of the Co–Co pairs at 4.80 Å and none at 7.79 Å", "energy_meV_per_magnetic_atom": -16.0}, {"order": "spins opposed in all of the Co–Co pairs at 4.80 Å and none at 7.79 Å", "energy_meV_per_magnetic_atom": -9.0}, {"order": "spins opposed in all of the Co–Co pairs at 4.80 Å and all at 7.79 Å", "energy_meV_per_magnetic_atom": -9.0}, {"order": "parallel spins", "energy_meV_per_magnetic_atom": 0}]}, "ground_state": {"method": "r²SCAN+U", "program": "dft", "energy_above_hull_meV_per_atom": 0}, "notes_on_the_results": {"notes": ["By their coarse meshes of k-points, the list's energies can be several meV off.", "Spins are opposed in half of the Co–Co pairs at 4.79 Å and in all at 5.18 Å. The spins form alternating (1 1 −1) layers, 3.9 Å apart.", "This is the lowest state found from seven collinear starts. The list's distances and energies, per Co, are from rougher runs with fewer k-points, on the structure relaxed from parallel spins. With the two compared states relaxed and with the full k-points, this state lies 16.4 meV per Co below parallel spins. The list leaves out further states, from 0.0 up.", "In its magnetic order, a distortion shifts atoms by up to 0.01 Å, which is averaged out in the structure that is given.", "The electrons with a U may settle in several states, and this is the lowest that a search found in this cell."]}}